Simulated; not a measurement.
{"formula": "Zr4AuC2As", "space_group": "P-6m2", "property": "orbital make-up of the electronic states", "method": {"name": "r²SCAN, with Löwdin's projections of the states", "program": "our DFT code", "known_error": "In our tests on 61 crystals, our DFT code and VASP agreed within 0.05 eV on a centre and 1 point on a share nine times in ten, but another choice of orbitals often changes a share by 10 to 60% of itself, and typically moves a centre by 0.1 eV, or by 0.3 for an early metal's d and 0.7 for a metal's p."}, "notes": ["Our DFT code projects the states on free atoms' orbitals, made orthogonal by Löwdin's method, and our own script averages over energy, so counts and shares are approximate.", "A shell's centre is the mean energy of the middle 80% of its filled states, over all its element's atoms, and its marks are the means around their 10% and 90% points. Its count includes its share of the bonds, so a formally empty shell has one too.", "Energies are from the Fermi level, and states are counted down to −12 eV, or −17 for Zr 4d, C 2p, As 4s and As 4p. A shell may have gaps between its marks, so its centre is a mean and needn't be a level. Weight in a distant band can pull a mark far out, and the centre too.", "Densities of states are of both spins, and are converged to about 5%, except beside narrow peaks and in dips. Those at the Fermi level are averaged over about 0.1 eV, so beside a steep edge they take in its tail.", "The rest of the states lies in shells that aren't named, such as most elements' outer s, or in no orbital, as between the atoms. Most metals' empty p shells aren't projected on, so their neighbours' counts and shares take in part of that weight.", "These states are calculated without spin–orbit coupling, which would split Au 5d."], "values": {"filled_shells": {"Zr 4d": {"electrons_per_atom": 2.9, "centre_eV": null, "lower_mark_eV": null, "upper_mark_eV": -0.5}, "Au 5d": {"electrons_per_atom": 9.6, "centre_eV": -5.04, "lower_mark_eV": -5.7, "upper_mark_eV": -3.7}, "C 2p": {"electrons_per_atom": 3.3, "centre_eV": -3.13, "lower_mark_eV": -4.5, "upper_mark_eV": -2.3}, "As 4s": {"electrons_per_atom": 1.5, "centre_eV": -11.03, "lower_mark_eV": -12.1, "upper_mark_eV": -8.8}, "As 4p": {"electrons_per_atom": 3.8, "centre_eV": -3.0, "lower_mark_eV": -5.0, "upper_mark_eV": -0.8}}, "states_at_the_fermi_level_per_eV_per_atom": 0.46, "mean_states_per_eV_per_atom_in_ranges_from_the_fermi_level": {"−1.5 to 0 eV": 0.42, "−0.3 to 0 eV": 0.35, "0 to 0.3 eV": 0.63, "0 to 1.5 eV": 0.4}, "shares_at_the_fermi_level_percent": {"Zr 4d": 64, "As 4p": 6, "C 2p": 6, "Au 5d": 2, "the rest": 21}, "states_at_the_fermi_level_per_eV_per_atom_of_its_element": {"Zr 4d": 0.58, "Au 5d": 0.086, "C 2p": 0.11, "As 4s": 0.002, "As 4p": 0.23}}, "structure": {"cell": {"a": 3.426, "c": 13.183}, "sites": [["Zr", "2g", 0, 0, 0.3563], ["Zr", "2h", "1/3", "2/3", 0.1632], ["Au", "1a", 0, 0, 0], ["C", "2i", "2/3", "1/3", 0.2601], ["As", "1d", "1/3", "2/3", 0.5]], "relaxed_in": "r²SCAN", "starting_structure": "a calculated one from the Open Quantum Materials Database"}, "ground_state": {"method": "r²SCAN", "program": "our DFT code", "energy_above_hull_meV_per_atom": 69, "magnetic_order": "none"}, "notes_on_the_results": {"notes": ["Part of Zr 4d lies far down, among the s bands, which pull its lower mark down to −7.8 eV, and can pull its centre too, which comes out at −2.81 eV, so neither is given as a value.", "Within 1.5 eV of the Fermi level the density of states, per eV and atom and averaged over about 0.1 eV, is highest (0.85) at −0.75 eV. It stays above half of that from −0.93 to −0.33 eV. Within 1.5 eV of the Fermi level it is lowest (0.14) at −1.45 eV."]}, "run_times": {"this_property": ["Our DFT code, r²SCAN single point with density of states (8 atoms, 432 k-points, 2,420-point k-mesh for the density of states): 55 s on 4 vCPUs (AMD EPYC)."]}}